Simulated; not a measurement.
{"series": "Guests making the same hops into vacancies of amorphous Ta₄N₅, in which only the guest changes", "guest": "In", "host": "amorphous Ta₄N₅", "what": "One In atom on a site of Ta, hopping into a vacancy of that site's element beside it. A real glass needn't diffuse by vacancies, which can close up, above all when it's warm.", "method": "Plane-wave PAW DFT in our DFT code, in neutral cells at the host's own lattice, with a Gaussian smearing of 0.1 eV and no vibrational terms. r²SCAN relaxed the atoms to about 0.025 eV/Å, and ran climbing-image elastic bands to 0.06, at the one k-point (¼, ¼, ¼) and without the program's default test that a top has only one unstable direction. Its energies are single points with a search for lower electronic states, on a shifted 2×2×2 mesh, with a smooth cutoff centred on 510 eV, and are extrapolated to no smearing. PBEsol and RPBE have the same structures, scaled to the host's volume in that functional, with no relaxation or search of their own, so a very low barrier can come out negative. They start from r²SCAN's state, or for a foreign guest from V to Ni afresh, with a moment on it.", "search": "The learned potential PET-MAD-S 1.6 tried 24 random vacancies, each with up to three of its nearest like atoms. 24 stayed open at both ends of a hop with a barrier, and each took its easiest such hop. r²SCAN ran 12 of them for the host's own atom, and these are among those that it confirmed. So they aren't a fair sample of all its sites, and probably favour that atom over a guest. A guest starts from that atom's band. The potential also relaxed three bowed paths for it, and r²SCAN ran the lowest that went another way, if that was about as low. Other neighbours' hops, and the vacancy's way back round the guest, weren't tried.", "definitions": "The substitution energy is that of exchanging a host atom for the guest, with both elements as reservoirs. It and the binding count from any lower state to which the host relaxed once its atom was put back (host_settled_by_eV). A vacancy's formation energy is against its own element too. The binding is positive where the guest makes the vacancy cheaper to form. The barrier is the path's top over its start. The activation over the host's own atom is the guest's barrier, less that atom's on the same hop and less the binding. An element's reference is its crystal, relaxed in each functional: body-centred tetragonal In; body-centred cubic Ta. A rate is (kT/h) exp(−barrier/kT), with that prefactor assumed, for a guest that is already at the start. It ignores the hop back, and so is no rate of diffusion. Neighbours lie within 0.45 Å of the sum of the two covalent radii. Charges and volumes are Bader's, and are null where the program warned of unstable basins at or beside the guest, and for Be, whose charges proved erratic. Moments are Hirshfeld's, and in a host that is otherwise no magnet a small one on the cell alone may be an artefact. atoms_near lists those within 3.6 Å of the guest, by their x, y and z from it in Å. band is at the one k-point, and gives each image's distance of the guest from its start in Å, and its energy in eV. Of the other bands, an unfinished one was usually stopped as too high, so its top is no saddle, and one to no well ends under 0.05 eV below its top. band's_warnings are the program's own codes. estimated_change_at_a_relaxed_volume_eV comes from the pressures and the bulk modulus, and isn't included in any value.", "lab_check": "This sort of host hasn't been checked. In metallic glasses, changes between guests in the main method's mean activation over the host's own atom missed those in measured activation energies of diffusion by 105% of their size.", "known_errors": "Sites differ, and one guest's barriers in one host scatter by a median 60% of their mean. A missed path leaves a barrier too high. Twice as many bowed paths from another seed moved 48 barriers by a mean of 0.000 eV (0.0% of their mean size). Going from the one k-point to the mesh moved 1309 barriers of voids and vacancies by a mean of 0.05 eV (5% of their mean size), and a 3×3×3 mesh then moved 16 voids' barriers by a mean of 0.02 eV (1% of their mean size). VASP's r²SCAN, on the same structures, differed from 23 barriers by a mean of 0.005 eV (0.5% of their mean size). The test of a top's order left 13 voids' barriers unchanged, 12 of them in metallic glasses. Three more, in trial cells of nitrides, gave no comparison, as the repeat found a lower start. No larger cell was tried.", "the_host": {"cells": "3 periodic cells with no surface, chosen from four or five for a low energy and no strong Bragg peak, though so small a cell can be partly ordered or demixed. Learned potentials quenched them from the melt (NEP89, under 1 GPa, at about 600 K/ps), with springs to keep hot anions from pairing. The learned PET-MAD-S 1.6 annealed each briefly and kept whichever of 330 or more local disturbances, swaps of unlike atoms among them, lowered it, and r²SCAN relaxed it to about zero stress. Such a glass can still settle further, and a deposited film can be more porous, less pure or crystalline.", "atoms_in_a_cell": {"N": 65, "Ta": 52}, "in_r²SCAN_without_spin": {"density_g_cm3": 12.26, "one_cell's_rough_bulk_modulus_GPa": 240, "states_at_the_Fermi_level_per_eV_and_atom": 0.22, "mean_Bader_charges_e": {"N": -1.66, "Ta": 2.08}}}, "over_the_hops": {"on_Ta_sites": {"substitution_energy_eV": {"count": 4, "mean": {"r²SCAN": 3.06, "PBEsol": 3.26, "RPBE": 3.15}, "r²SCAN's_range": [2.48, 3.67], "r²SCAN's_standard_error": 0.31, "methods'_agreement_beyond_0.05_eV": {"on_each_member's_sign": {"agree": 4, "disagree": 0}, "on_each_pair's_order": {"agree": 4, "disagree": 0, "too_close_to_tell": 2}}}, "binding_to_the_vacancy_eV": {"count": 2, "mean": {"r²SCAN": 0.06, "PBEsol": -0.05, "RPBE": 0.05}, "r²SCAN's_range": [-0.37, 0.48], "r²SCAN's_standard_error": 0.43, "methods'_agreement_beyond_0.05_eV": {"on_each_member's_sign": {"agree": 2, "disagree": 0}, "on_each_pair's_order": {"agree": 1, "disagree": 0}}}, "barrier_eV": {"count": 1, "mean": {"r²SCAN": 0.8, "PBEsol": 0.95, "RPBE": 0.74}, "methods'_agreement_beyond_0.05_eV": {"on_each_member's_sign": {"agree": 1, "disagree": 0}}}, "activation_over_the_host's_own_atom_eV": {"count": 1, "mean": {"r²SCAN": -0.22, "PBEsol": 0.11, "RPBE": -0.18}, "methods'_agreement_beyond_0.05_eV": {"on_each_member's_sign": {"agree": 0, "disagree": 1}}}}}, "hops": [{"hop": 1, "cell": 1, "between_sites_of": "Ta", "no_barrier": "From both sites the guest relaxed to within 1 Å of one place, so it makes no hop between them.", "substitution_energy_eV": {"r²SCAN": 3.53, "PBEsol": 3.79, "RPBE": 3.63}, "binding_to_the_vacancy_eV": {"r²SCAN": 0.48, "PBEsol": 0.47, "RPBE": 0.47}, "barrier_of_the_host's_own_atom_eV": {"r²SCAN": 1.34, "PBEsol": 1.49, "RPBE": 1.34}, "vacancy's_formation_energy_with_no_guest_eV": {"PBEsol": 1.95, "RPBE": 0.97}, "in_r²SCAN": {"with_no_vacancy": {"distance_from_the_site_Å": 0.1, "neighbours": {"N": {"count": 6, "shortest_Å": 2.15, "mean_Å": 2.26}, "Ta": {"count": 8, "shortest_Å": 2.93, "mean_Å": 3.23}}, "charge_e": 1.69, "volume_Å³": 11.9, "moment_μB": 0.0}, "at_the_start": {"neighbours": {"N": {"count": 5, "shortest_Å": 2.04, "mean_Å": 2.26}, "Ta": {"count": 5, "shortest_Å": 2.97, "mean_Å": 3.27}}, "charge_e": 1.72, "volume_Å³": 13.1, "moment_μB": 0.0, "atoms_near": "N -1.15 1.48 -0.80; N 0.01 -1.20 1.77; N -0.81 -2.02 -0.73; N 0.55 1.60 1.70; N 1.81 1.36 -0.95; N 2.02 -1.48 -0.80; Ta 0.70 -2.84 0.54; N -0.01 -0.33 -3.04; Ta 0.26 2.93 -1.40; Ta 1.02 0.19 3.11; Ta 2.25 2.30 0.89; Ta -1.59 1.22 -2.89; Ta -1.76 -1.42 2.78; Ta -1.47 -1.88 -2.69"}}}, {"hop": 2, "cell": 1, "between_sites_of": "Ta", "no_barrier": "The guest hardly rests at its start, as its path rises by under 0.05 eV, on the band or in the single points.", "no_binding": "The guest's places with and without the vacancy are 1.6 Å apart, so the difference between two sites might count as binding.", "doubts": ["At the start, the guest lies over 1 Å from its place in the hop of the host's own atom."], "substitution_energy_eV": {"r²SCAN": 2.48, "PBEsol": 2.74, "RPBE": 2.47}, "barrier_of_the_host's_own_atom_eV": {"r²SCAN": 0.24, "PBEsol": 0.23, "RPBE": 0.36}, "vacancy's_formation_energy_with_no_guest_eV": {"r²SCAN": 3.36, "PBEsol": 3.97, "RPBE": 2.84}, "host_settled_by_eV": {"r²SCAN": 0.04}, "in_r²SCAN": {"with_no_vacancy": {"distance_from_the_site_Å": 0.4, "neighbours": {"N": {"count": 3, "shortest_Å": 2.17, "mean_Å": 2.3}, "Ta": {"count": 8, "shortest_Å": 2.71, "mean_Å": 3.18}}, "charge_e": 0.74, "volume_Å³": 17.0, "moment_μB": 0.0}, "at_the_start": {"neighbours": {"N": {"count": 4, "shortest_Å": 2.14, "mean_Å": 2.2}, "Ta": {"count": 5, "shortest_Å": 2.9, "mean_Å": 3.28}}, "charge_e": 1.27, "volume_Å³": 16.5, "moment_μB": 0.0, "atoms_near": "N 0.78 -1.66 -1.09; N 1.79 1.12 0.65; N -0.17 -0.35 2.18; N -2.14 -0.37 -0.64; Ta -2.13 1.84 -0.72; Ta 1.16 1.14 2.64; N -0.94 0.94 -2.82; N 2.79 -1.50 1.18; Ta -2.04 -0.76 -2.61; Ta 2.29 -1.39 -2.17; Ta -1.92 0.62 2.89; Ta 3.54 0.22 0.44; N 0.01 -3.47 0.93"}}}, {"hop": 3, "cell": 3, "between_sites_of": "Ta", "no_barrier": "From both sites the guest relaxed to within 1 Å of one place, so it makes no hop between them.", "no_binding": "The guest's places with and without the vacancy are 2.3 Å apart, so the difference between two sites would count as binding.", "doubts": ["At the start, the guest lies over 1 Å from its place in the hop of the host's own atom."], "substitution_energy_eV": {"r²SCAN": 3.67, "PBEsol": 3.82, "RPBE": 3.75}, "barrier_of_the_host's_own_atom_eV": {"r²SCAN": 0.69, "PBEsol": 0.67, "RPBE": 0.8}, "vacancy's_formation_energy_with_no_guest_eV": {"r²SCAN": 1.88, "PBEsol": 2.37, "RPBE": 1.44}, "in_r²SCAN": {"with_no_vacancy": {"distance_from_the_site_Å": 0.2, "neighbours": {"N": {"count": 5, "shortest_Å": 2.15, "mean_Å": 2.27}, "Ta": {"count": 6, "shortest_Å": 2.74, "mean_Å": 3.02}}, "charge_e": 1.31, "volume_Å³": 13.7, "moment_μB": 0.0}, "at_the_start": {"neighbours": {"N": {"count": 5, "shortest_Å": 2.05, "mean_Å": 2.18}, "Ta": {"count": 6, "shortest_Å": 3.16, "mean_Å": 3.3}}, "charge_e": 1.78, "volume_Å³": 12.9, "moment_μB": 0.0, "atoms_near": "N -0.58 -1.16 1.59; N -0.56 0.11 -1.98; N 0.82 1.93 0.13; N 1.30 -1.52 -1.03; N -1.82 1.17 1.14; N 2.69 -0.10 1.27; Ta 0.05 -1.56 -2.74; Ta -1.36 0.05 2.86; Ta -0.62 2.70 1.63; Ta 3.16 -0.91 -0.56; Ta 0.23 3.25 -1.17; Ta -1.65 -2.73 1.37; Ta 2.29 2.23 1.62"}}}, {"hop": 4, "cell": 3, "between_sites_of": "Ta", "barrier_eV": {"r²SCAN": 0.8, "PBEsol": 0.95, "RPBE": 0.74}, "end_over_start_eV": {"r²SCAN": -0.63, "PBEsol": -0.53, "RPBE": -0.55}, "substitution_energy_eV": {"r²SCAN": 2.58, "PBEsol": 2.71, "RPBE": 2.75}, "binding_to_the_vacancy_eV": {"r²SCAN": -0.37, "PBEsol": -0.56, "RPBE": -0.37}, "activation_over_the_host's_own_atom_eV": {"r²SCAN": -0.22, "PBEsol": 0.11, "RPBE": -0.18}, "barrier_of_the_host's_own_atom_eV": {"r²SCAN": 1.38, "PBEsol": 1.4, "RPBE": 1.28}, "vacancy's_formation_energy_with_no_guest_eV": {"r²SCAN": 1.38, "PBEsol": 1.85, "RPBE": 1.02}, "log10_of_the_hop's_rate_per_s": {"100 °C": {"r²SCAN": 2.1, "PBEsol": 0.0, "RPBE": 2.9, "spread": 2.9}, "400 °C": {"r²SCAN": 7.2, "PBEsol": 6.0, "RPBE": 7.6, "spread": 1.6}}, "in_r²SCAN": {"with_no_vacancy": {"distance_from_the_site_Å": 0.7, "neighbours": {"N": {"count": 5, "shortest_Å": 2.04, "mean_Å": 2.3}, "Ta": {"count": 9, "shortest_Å": 2.89, "mean_Å": 3.31}}, "charge_e": 1.52, "volume_Å³": 14.7, "moment_μB": 0.0}, "at_the_start": {"neighbours": {"N": {"count": 5, "shortest_Å": 2.11, "mean_Å": 2.23}, "Ta": {"count": 6, "shortest_Å": 2.95, "mean_Å": 3.1}}, "charge_e": 1.62, "volume_Å³": 13.5, "moment_μB": 0.0, "atoms_near": "N 1.40 1.45 -0.64; N -2.01 -0.68 -0.29; N 1.85 -0.54 0.95; N 0.64 -0.86 -2.12; N -0.74 0.31 2.23; N -0.34 -2.18 1.77; Ta 2.65 -0.35 -1.24; Ta -2.58 0.77 1.23; Ta -1.49 -0.91 -2.54; Ta -1.56 -2.73 0.28; Ta 1.05 -0.49 2.97; Ta 2.65 1.45 1.16; N -1.50 2.69 1.18; N 0.00 -3.33 -0.88"}, "at_the_top": {"neighbours": {"N": {"count": 4, "shortest_Å": 2.0, "mean_Å": 2.16}, "Ta": {"count": 7, "shortest_Å": 2.81, "mean_Å": 3.19}}, "charge_e": 1.65, "volume_Å³": 13.0, "moment_μB": 0.0}, "moving_most_across_the_top": "the guest", "at_the_end": {"neighbours": {"N": {"count": 5, "shortest_Å": 2.08, "mean_Å": 2.19}, "Ta": {"count": 6, "shortest_Å": 2.98, "mean_Å": 3.14}}, "charge_e": 1.66, "volume_Å³": 12.9, "moment_μB": 0.0}, "jump_Å": 3.17, "neighbours_left_behind": 7, "other_atoms_that_moved_over_1_Å": [], "band": [[0.0, 0.0], [0.3, 0.1], [0.8, 0.33], [1.3, 0.56], [1.9, 0.86], [2.5, 0.24], [3.1, -0.6], [3.2, -0.64]], "moved_with_spin": false, "rise_in_the_cell's_pressure_from_start_to_top_GPa": 0.84, "estimated_change_at_a_relaxed_volume_eV": {"barrier": -0.03}}}], "run_times": ["r²SCAN relaxations and elastic bands in our DFT code, for a hop into a vacancy, 7 runs (116 atoms): 15 to 61 s each on one H200.", "searches for lower electronic states, and single points in r²SCAN, PBEsol and RPBE, in our DFT code, 9 runs (116 to 117 atoms): 39 to 170 s each on one H200.", "a search for paths on the learned potential PET-MAD-S 1.6, 4 runs (116 atoms): 50 to 773 s each on 4 vCPUs (AMD EPYC).", "r²SCAN relaxations in our DFT code, of a guest on the host's site, 4 runs (117 atoms): 289 to 316 s each on 8 vCPUs (AMD EPYC).", "searches for lower electronic states, and single points in r²SCAN, PBEsol and RPBE, in our DFT code, 5 runs (117 atoms): 980 to 1,344 s each on 16 vCPUs (AMD EPYC).", "r²SCAN relaxations and elastic bands in our DFT code, for a hop into a vacancy (116 atoms): 172 s on 16 vCPUs (AMD EPYC).", "r²SCAN relaxation of an element's crystal in our DFT code, 2 runs (1 atoms): 11 to 19 s each on 8 vCPUs (AMD EPYC).", "PBEsol relaxation of an element's crystal in our DFT code, 2 runs (1 atoms): 8 to 16 s each on 8 vCPUs (AMD EPYC).", "RPBE relaxation of an element's crystal in our DFT code, 2 runs (1 atoms): 9 to 20 s each on 8 vCPUs (AMD EPYC).", "searches for lower electronic states, and single points in r²SCAN, PBEsol and RPBE, in our DFT code, 2 runs (117 atoms): 46 to 49 s each on one H100."]}